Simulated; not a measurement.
{"material": "amorphous Si₁O₀.₄₄N₁.₀₄ on Ge", "family": "amorphous insulators on silicon, germanium and other cubic channels", "design": {"channel": "Ge", "host": "Si", "guest": "Si", "share": 0.4, "nitrogen": 0.7}, "what": "one periodic stack of amorphous Si₁O₀.₄₄N₁.₀₄ and Ge(001), with two interfaces", "formula": "Ge88N76O32Si65", "method": "A stack is periodic, with two abrupt interfaces on Ge(001), and has no native oxide, interlayer, hydrogen or fixed charge. The insulator has just enough extra anions to take the electrons of the faces' cut bonds. The insulator was melted and quenched between the faces by the learned potential PET-MAD, with every mass set to 25 u, under restraints that keep the channel whole, its back bonds free of anions, the anions apart and the film unpolarised. Then r²SCAN relaxed it for up to about eight steps at one k-point, with the channel's inner planes held, and lined up the two sides by the potentials at their atoms. The insulator's edges are medians over 5 cells of the glass alone, which PET-MAD quenched and r²SCAN relaxed. They are from PBE0 with 1/ε∞ of exact exchange, in one snapshot of PET-MAD's zero-point and 300 K vibrations. The channel's edges are HSE06's at r²SCAN's lattice, with the valence edge raised as spin–orbit coupling raises r²SCAN's. The code is our DFT code, but for the channel's lattice and spin–orbit shift and the glass's ε∞, which are VASP's.", "check_against_measurements": {"summary": "This method failed its check, against internal photoemission from one group on 12 channels and photoemission from seven groups on silicon. Between channels, a change in the insulator's conduction edge over the channel's valence edge was 0.68 eV off (root mean square), where 0.5 was allowed and predicting no change gives 0.70. A change of insulator was 0.69 eV off for electrons, against 0.64, and 0.87 for holes, against 0.92. Without silica, both were about twice as far off as predicting no change. Against internal photoemission, the conduction edges of insulators other than silica lay 0.5 eV too low on silicon, on average, and 0.5 eV too high on germanium. Barriers for holes were 0.7 eV too high on average, and Al₂O₃'s and HfO₂'s on silicon 0.9 to 2.3 eV too high. Nine of the alloy channels weren't compared, SiGe among them. The channel's gap, which the barrier for electrons subtracts, is unchecked, as are the density, the permittivity and the bonds.", "properties": {}}, "caveats": ["The potential feels no long-range field, and it sets where the ions near the interface end up, and so the interface's dipole. Melting eight pairs again in r²SCAN moved their mean barriers by up to 0.7 eV, and the standard errors leave that out.", "A stack has a gap if r²SCAN gives it over 0.3 eV at its one k-point. The others are averaged in, and the mean is unsound if they are the majority.", "By our own rule, a cell is partly crystallised if its cations' strongest Bragg peak is over half a perfect crystal's. Glassy ones have 0.15 to 0.4 of it, and some lie between.", "The hybrid's gaps of these glasses can miss those of real films by about 2 eV either way. Silica's is 9.9 eV against a measured 8.9 (Afanas'ev and Stesmans, 2000)."], "this_stack": {"electron_barrier_ev": 2.834, "hole_barrier_ev": 2.336, "r2scan_gap_at_one_k_point_ev": 0.322}, "mean_of_all_stacks": {"electron_barrier_ev": null, "hole_barrier_ev": null, "percent_with_a_gap": 10.0}, "partly_crystallised": false, "strongest_bragg_peak_of_the_cations": 0.199, "mean_atom_of_the_channel_faces": {"bonds_to_insulator_anions": 1.938, "bonds_to_insulator_cations": 0.312, "bonds_along_the_face": 0.0, "share_with_under_four_bonds": 0.062}, "largest_force_left_ev_angstrom": 0.091, "quench_ps": 13.8, "structure_from_learned_potential": {"lattice_angstrom": [[11.361, 0.0, 0.0], [0.0, 11.361, 0.0], [0.0, 0.0, 31.659]], "sites_fractional": [["Ge", 0.0335, 0.024, 0.4566], ["Ge", 0.3053, 0.3211, 0.4481], ["Ge", 0.9683, 0.4608, 0.4597], ["Ge", 0.2507, 0.7837, 0.4507], ["Ge", 0.5308, 0.0607, 0.4455], ["Ge", 0.7587, 0.2507, 0.4475], ["Ge", 0.5225, 0.5211, 0.4435], ["Ge", 0.7191, 0.7458, 0.4388], ["Ge", 0.127, 0.3907, 0.409], ["Ge", 0.3798, 0.1546, 0.4024], ["Ge", 0.1281, 0.8936, 0.4026], ["Ge", 0.3753, 0.6413, 0.4067], ["Ge", 0.6436, 0.3858, 0.4016], ["Ge", 0.8828, 0.1176, 0.407], ["Ge", 0.6145, 0.897, 0.4005], ["Ge", 0.883, 0.6233, 0.4092], ["Ge", 0.0058, 0.2512, 0.3625], ["Ge", 0.2592, 0.012, 0.3593], ["Ge", 0.0033, 0.7555, 0.3614], ["Ge", 0.2515, 0.5102, 0.3611], ["Ge", 0.512, 0.263, 0.3576], ["Ge", 0.7572, 0.0051, 0.3585], ["Ge", 0.4983, 0.756, 0.3587], ["Ge", 0.7623, 0.5103, 0.3582], ["Ge", 0.125, 0.125, 0.314], ["Ge", 0.375, 0.375, 0.314], ["Ge", 0.125, 0.625, 0.314], ["Ge", 0.375, 0.875, 0.314], ["Ge", 0.625, 0.125, 0.314], ["Ge", 0.875, 0.375, 0.314], ["Ge", 0.625, 0.625, 0.314], ["Ge", 0.875, 0.875, 0.314], ["Ge", 0.0, 0.0, 0.2691], ["Ge", 0.25, 0.25, 0.2691], ["Ge", 0.0, 0.5, 0.2691], ["Ge", 0.25, 0.75, 0.2691], ["Ge", 0.5, 0.0, 0.2691], ["Ge", 0.75, 0.25, 0.2691], ["Ge", 0.5, 0.5, 0.2691], ["Ge", 0.75, 0.75, 0.2691], ["Ge", 0.125, 0.375, 0.2243], ["Ge", 0.375, 0.125, 0.2243], ["Ge", 0.125, 0.875, 0.2243], ["Ge", 0.375, 0.625, 0.2243], ["Ge", 0.625, 0.375, 0.2243], ["Ge", 0.875, 0.125, 0.2243], ["Ge", 0.625, 0.875, 0.2243], ["Ge", 0.875, 0.625, 0.2243], ["Ge", 0.0, 0.25, 0.1794], ["Ge", 0.25, 0.0, 0.1794], ["Ge", 0.0, 0.75, 0.1794], ["Ge", 0.25, 0.5, 0.1794], ["Ge", 0.5, 0.25, 0.1794], ["Ge", 0.75, 0.0, 0.1794], ["Ge", 0.5, 0.75, 0.1794], ["Ge", 0.75, 0.5, 0.1794], ["Ge", 0.125, 0.125, 0.1346], ["Ge", 0.375, 0.375, 0.1346], ["Ge", 0.125, 0.625, 0.1346], ["Ge", 0.375, 0.875, 0.1346], ["Ge", 0.625, 0.125, 0.1346], ["Ge", 0.875, 0.375, 0.1346], ["Ge", 0.625, 0.625, 0.1346], ["Ge", 0.875, 0.875, 0.1346], ["Ge", 0.0081, 0.9872, 0.0885], ["Ge", 0.251, 0.2467, 0.0893], ["Ge", 0.0069, 0.5007, 0.0881], ["Ge", 0.2649, 0.7364, 0.0897], ["Ge", 0.4929, 0.0034, 0.0908], ["Ge", 0.7562, 0.2437, 0.0906], ["Ge", 0.5088, 0.496, 0.0894], ["Ge", 0.7544, 0.7467, 0.0885], ["Ge", 0.1416, 0.3783, 0.0439], ["Ge", 0.3723, 0.1229, 0.0419], ["Ge", 0.1512, 0.8657, 0.045], ["Ge", 0.3821, 0.6059, 0.0418], ["Ge", 0.6461, 0.3815, 0.0461], ["Ge", 0.8674, 0.1032, 0.0473], ["Ge", 0.6141, 0.8718, 0.05], ["Ge", 0.8944, 0.638, 0.0418], ["Ge", 0.9896, 0.2478, 0.0137], ["Ge", 0.2704, 0.9751, 0.9915], ["Ge", 0.042, 0.7488, 0.9936], ["Ge", 0.302, 0.4621, 0.9884], ["Ge", 0.5194, 0.2506, 0.0072], ["Ge", 0.7015, 0.0149, 0.0031], ["Ge", 0.4857, 0.7619, 0.0017], ["Ge", 0.8009, 0.4802, 0.9989], ["N", 0.0362, 0.2734, 0.8072], ["N", 0.2785, 0.9161, 0.4789], ["Si", 0.5876, 0.5131, 0.7413], ["Si", 0.1758, 0.2005, 0.5248], ["N", 0.8447, 0.0901, 0.6195], ["N", 0.5156, 0.2184, 0.9067], ["Si", 0.3806, 0.6074, 0.79], ["N", 0.6074, 0.774, 0.7049], ["O", 0.41, 0.41, 0.889], ["Si", 0.614, 0.8613, 0.6608], ["O", 0.124, 0.5619, 0.6925], ["N", 0.8817, 0.3432, 0.9883], ["N", 0.4883, 0.9433, 0.8247], ["N", 0.6474, 0.7808, 0.789], ["N", 0.2581, 0.6341, 0.7606], ["N", 0.5259, 0.985, 0.6687], ["N", 0.2582, 0.8539, 0.7978], ["Si", 0.5309, 0.3488, 0.59], ["N", 0.7514, 0.8178, 0.4963], ["O", 0.9212, 0.0926, 0.7562], ["Si", 0.5887, 0.261, 0.7721], ["Si", 0.0969, 0.804, 0.5239], ["Si", 0.9163, 0.5952, 0.5447], ["N", 0.546, 0.2188, 0.7209], ["N", 0.2771, 0.2381, 0.9294], ["Si", 0.4086, 0.434, 0.6719], ["O", 0.6561, 0.5727, 0.8367], ["N", 0.0697, 0.2973, 0.5469], ["Si", 0.102, 0.5408, 0.9075], ["N", 0.0613, 0.4026, 0.9292], ["N", 0.9078, 0.0914, 0.8423], ["N", 0.9616, 0.7041, 0.6548], ["Si", 0.9859, 0.1502, 0.6299], ["N", 0.9649, 0.7353, 0.5403], ["Si", 0.7109, 0.4476, 0.819], ["Si", 0.198, 0.5128, 0.7325], ["Si", 0.413, 0.3479, 0.5221], ["N", 0.481, 0.619, 0.7498], ["N", 0.6408, 0.1609, 0.4731], ["N", 0.4186, 0.4371, 0.5648], ["Si", 0.9063, 0.6296, 0.9245], ["Si", 0.6093, 0.9276, 0.7916], ["N", 0.8621, 0.4711, 0.809], ["Si", 0.6729, 0.9013, 0.5392], ["O", 0.0066, 0.657, 0.7923], ["Si", 0.9065, 0.5688, 0.6361], ["N", 0.8776, 0.267, 0.9015], ["Si", 0.8787, 0.8109, 0.6785], ["Si", 0.8015, 0.0717, 0.5688], ["N", 0.3687, 0.8552, 0.9757], ["N", 0.6918, 0.1109, 0.8855], ["N", 0.0763, 0.1584, 0.4859], ["Si", 0.5946, 0.3204, 0.6803], ["N", 0.4813, 0.3158, 0.6419], ["Si", 0.6078, 0.2272, 0.8641], ["N", 0.2423, 0.2587, 0.7495], ["Si", 0.5761, 0.138, 0.5228], ["N", 0.1539, 0.0219, 0.74], ["N", 0.9831, 0.9004, 0.78], ["O", 0.3591, 0.8339, 0.8855], ["N", 0.5452, 0.457, 0.6952], ["O", 0.5022, 0.9832, 0.92], ["O", 0.5509, 0.9942, 0.7506], ["Si", 0.8883, 0.8475, 0.5201], ["N", 0.6183, 0.6389, 0.4693], ["N", 0.3569, 0.6906, 0.5817], ["N", 0.943, 0.9515, 0.6873], ["O", 0.3822, 0.4869, 0.814], ["Si", 0.6886, 0.7115, 0.8357], ["N", 0.7299, 0.0736, 0.7034], ["N", 0.8805, 0.3286, 0.4773], ["Si", 0.8423, 0.1306, 0.8907], ["N", 0.8626, 0.1471, 0.5325], ["O", 0.3345, 0.078, 0.6933], ["N", 0.0058, 0.5119, 0.5126], ["N", 0.4322, 0.4136, 0.4727], ["N", 0.7216, 0.9296, 0.9531], ["Si", 0.6731, 0.6848, 0.5163], ["N", 0.8253, 0.5084, 0.9401], ["Si", 0.0409, 0.1618, 0.8416], ["Si", 0.2033, 0.9905, 0.79], ["O", 0.6805, 0.3455, 0.8531], ["Si", 0.5773, 0.0736, 0.7085], ["Si", 0.2446, 0.1114, 0.9016], ["O", 0.196, 0.5036, 0.5714], ["N", 0.355, 0.8259, 0.7112], ["O", 0.5282, 0.7994, 0.6271], ["N", 0.9894, 0.9002, 0.9759], ["Si", 0.7765, 0.1024, 0.7531], ["Si", 0.9796, 0.7618, 0.7598], ["Si", 0.4723, 0.7398, 0.7208], ["Si", 0.7109, 0.7281, 0.7427], ["N", 0.1096, 0.1703, 0.8884], ["N", 0.0967, 0.0778, 0.6129], ["N", 0.1695, 0.8567, 0.5675], ["Si", 0.9236, 0.5997, 0.8298], ["N", 0.9657, 0.5205, 0.5893], ["Si", 0.1962, 0.9986, 0.5901], ["O", 0.6485, 0.7919, 0.8755], ["Si", 0.5037, 0.7204, 0.5861], ["Si", 0.3348, 0.0079, 0.511], ["N", 0.9181, 0.0233, 0.9193], ["N", 0.6532, 0.0426, 0.5552], ["Si", 0.38, 0.837, 0.8347], ["N", 0.046, 0.6452, 0.9486], ["Si", 0.4259, 0.0824, 0.8229], ["O", 0.7363, 0.3154, 0.6789], ["Si", 0.8171, 0.0154, 0.6646], ["Si", 0.2609, 0.1294, 0.733], ["Si", 0.0698, 0.4467, 0.5573], ["O", 0.8147, 0.9139, 0.5601], ["O", 0.8946, 0.3455, 0.7385], ["N", 0.1987, 0.0016, 0.9376], ["N", 0.9728, 0.2427, 0.6679], ["Si", 0.96, 0.2352, 0.5121], ["O", 0.3306, 0.0688, 0.7818], ["O", 0.1272, 0.0538, 0.8244], ["N", 0.6124, 0.4089, 0.7781], ["N", 0.5852, 0.7829, 0.546], ["N", 0.0999, 0.7781, 0.7242], ["O", 0.2474, 0.3306, 0.8342], ["O", 0.3491, 0.522, 0.638], ["O", 0.8306, 0.711, 0.8327], ["Si", 0.0979, 0.694, 0.6773], ["N", 0.8258, 0.7554, 0.9291], ["O", 0.7106, 0.5861, 0.7422], ["O", 0.1959, 0.7256, 0.643], ["N", 0.7599, 0.8764, 0.6523], ["O", 0.4232, 0.7079, 0.8226], ["N", 0.6105, 0.1326, 0.9789], ["O", 0.3122, 0.4461, 0.7104], ["Si", 0.9065, 0.3733, 0.9345], ["Si", 0.8882, 0.9927, 0.8053], ["Si", 0.589, 0.0968, 0.9264], ["N", 0.526, 0.1933, 0.8167], ["Si", 0.3739, 0.9544, 0.671], ["N", 0.5444, 0.7522, 0.9454], ["O", 0.7694, 0.5989, 0.6267], ["Si", 0.6952, 0.5298, 0.5896], ["N", 0.2536, 0.0814, 0.5479], ["Si", 0.8688, 0.8995, 0.9436], ["Si", 0.3282, 0.5363, 0.5874], ["N", 0.4369, 0.3621, 0.9753], ["N", 0.9751, 0.5845, 0.8788], ["O", 0.1659, 0.7137, 0.4922], ["N", 0.3052, 0.927, 0.6239], ["N", 0.2203, 0.5467, 0.8788], ["N", 0.1075, 0.4449, 0.7677], ["N", 0.4749, 0.0401, 0.5012], ["Si", 0.2382, 0.7779, 0.7491], ["Si", 0.8796, 0.3396, 0.6874], ["N", 0.851, 0.7606, 0.7293], ["N", 0.0056, 0.9113, 0.498], ["O", 0.5684, 0.598, 0.5916], ["N", 0.7459, 0.9922, 0.79], ["N", 0.063, 0.1739, 0.9697], ["Si", 0.4387, 0.8569, 0.9276], ["Si", 0.1741, 0.3207, 0.7895], ["Si", 0.3057, 0.4484, 0.8566], ["Si", 0.0107, 0.9879, 0.7338], ["Si", 0.9661, 0.3857, 0.78], ["Si", 0.1235, 0.267, 0.9303], ["N", 0.5118, 0.2522, 0.5464], ["O", 0.9091, 0.473, 0.6726], ["O", 0.7276, 0.2188, 0.7743], ["N", 0.7632, 0.5939, 0.5434], ["Si", 0.0473, 0.0317, 0.9486], ["N", 0.2885, 0.2778, 0.5038], ["Si", 0.2591, 0.7908, 0.6037], ["N", 0.671, 0.3891, 0.5914], ["Si", 0.4088, 0.3096, 0.925], ["Si", 0.6785, 0.7981, 0.9274], ["O", 0.3364, 0.0816, 0.8632]]}, "structure_after_r2scan": {"lattice_angstrom": [[11.361, 0.0, 0.0], [0.0, 11.361, 0.0], [0.0, 0.0, 31.659]], "sites_fractional": [["Ge", 0.0226, 0.0164, 0.4545], ["Ge", 0.2954, 0.3105, 0.4464], ["Ge", 0.9592, 0.4541, 0.4586], ["Ge", 0.2431, 0.7758, 0.4496], ["Ge", 0.524, 0.0516, 0.4442], ["Ge", 0.75, 0.2432, 0.4467], ["Ge", 0.5117, 0.5123, 0.4428], ["Ge", 0.7083, 0.735, 0.4388], ["Ge", 0.1198, 0.3847, 0.4087], ["Ge", 0.3757, 0.1477, 0.4016], ["Ge", 0.1242, 0.8888, 0.4017], ["Ge", 0.3691, 0.6347, 0.4063], ["Ge", 0.6372, 0.3812, 0.4019], ["Ge", 0.8741, 0.1125, 0.4063], ["Ge", 0.6111, 0.8891, 0.4004], ["Ge", 0.8743, 0.6174, 0.4094], ["Ge", 0.001, 0.2463, 0.362], ["Ge", 0.2555, 0.0074, 0.3583], ["Ge", 0.9986, 0.7514, 0.3609], ["Ge", 0.2457, 0.505, 0.3605], ["Ge", 0.5083, 0.2589, 0.3571], ["Ge", 0.7524, 0.9996, 0.3577], ["Ge", 0.4931, 0.751, 0.3583], ["Ge", 0.7562, 0.505, 0.3576], ["Ge", 0.125, 0.125, 0.314], ["Ge", 0.375, 0.375, 0.314], ["Ge", 0.125, 0.625, 0.314], ["Ge", 0.375, 0.875, 0.314], ["Ge", 0.625, 0.125, 0.314], ["Ge", 0.875, 0.375, 0.314], ["Ge", 0.625, 0.625, 0.314], ["Ge", 0.875, 0.875, 0.314], ["Ge", 0.0, 0.0, 0.2691], ["Ge", 0.25, 0.25, 0.2691], ["Ge", 0.0, 0.5, 0.2691], ["Ge", 0.25, 0.75, 0.2691], ["Ge", 0.5, 0.0, 0.2691], ["Ge", 0.75, 0.25, 0.2691], ["Ge", 0.5, 0.5, 0.2691], ["Ge", 0.75, 0.75, 0.2691], ["Ge", 0.125, 0.375, 0.2243], ["Ge", 0.375, 0.125, 0.2243], ["Ge", 0.125, 0.875, 0.2243], ["Ge", 0.375, 0.625, 0.2243], ["Ge", 0.625, 0.375, 0.2243], ["Ge", 0.875, 0.125, 0.2243], ["Ge", 0.625, 0.875, 0.2243], ["Ge", 0.875, 0.625, 0.2243], ["Ge", 0.0, 0.25, 0.1794], ["Ge", 0.25, 0.0, 0.1794], ["Ge", 0.0, 0.75, 0.1794], ["Ge", 0.25, 0.5, 0.1794], ["Ge", 0.5, 0.25, 0.1794], ["Ge", 0.75, 0.0, 0.1794], ["Ge", 0.5, 0.75, 0.1794], ["Ge", 0.75, 0.5, 0.1794], ["Ge", 0.125, 0.125, 0.1346], ["Ge", 0.375, 0.375, 0.1346], ["Ge", 0.125, 0.625, 0.1346], ["Ge", 0.375, 0.875, 0.1346], ["Ge", 0.625, 0.125, 0.1346], ["Ge", 0.875, 0.375, 0.1346], ["Ge", 0.625, 0.625, 0.1346], ["Ge", 0.875, 0.875, 0.1346], ["Ge", 0.0044, 0.9869, 0.0884], ["Ge", 0.2544, 0.2436, 0.0894], ["Ge", 0.0033, 0.5045, 0.0878], ["Ge", 0.2599, 0.7399, 0.0894], ["Ge", 0.4912, 0.0021, 0.0908], ["Ge", 0.7532, 0.2445, 0.0906], ["Ge", 0.5083, 0.4923, 0.0896], ["Ge", 0.7521, 0.7472, 0.0886], ["Ge", 0.124, 0.3641, 0.0453], ["Ge", 0.3656, 0.1145, 0.041], ["Ge", 0.1392, 0.8616, 0.0438], ["Ge", 0.3812, 0.6092, 0.0424], ["Ge", 0.6394, 0.3769, 0.0445], ["Ge", 0.8571, 0.0973, 0.0474], ["Ge", 0.6082, 0.8678, 0.0494], ["Ge", 0.8856, 0.6358, 0.0406], ["Ge", 0.9731, 0.2394, 0.0122], ["Ge", 0.2563, 0.9671, 0.9906], ["Ge", 0.0279, 0.7441, 0.9925], ["Ge", 0.3, 0.4386, 0.0034], ["Ge", 0.5103, 0.2425, 0.008], ["Ge", 0.6903, 0.0108, 0.002], ["Ge", 0.4768, 0.7622, 0.0003], ["Ge", 0.7916, 0.4777, 0.9985], ["N", 0.0194, 0.2621, 0.8058], ["N", 0.266, 0.906, 0.4798], ["Si", 0.5704, 0.5024, 0.7402], ["Si", 0.1639, 0.1916, 0.5235], ["N", 0.8299, 0.081, 0.6183], ["N", 0.4989, 0.2137, 0.9072], ["Si", 0.3623, 0.5967, 0.7884], ["N", 0.5894, 0.7637, 0.7042], ["O", 0.3934, 0.4057, 0.8897], ["Si", 0.5957, 0.8493, 0.6598], ["O", 0.1058, 0.5516, 0.6906], ["N", 0.8708, 0.3408, 0.9878], ["N", 0.4689, 0.933, 0.8235], ["N", 0.6286, 0.7702, 0.788], ["N", 0.2394, 0.6216, 0.7589], ["N", 0.5068, 0.9724, 0.6674], ["N", 0.2373, 0.8416, 0.7967], ["Si", 0.5157, 0.3386, 0.5889], ["N", 0.7391, 0.8086, 0.4956], ["O", 0.9001, 0.0828, 0.7554], ["Si", 0.5697, 0.2506, 0.7709], ["Si", 0.0859, 0.7961, 0.521], ["Si", 0.9044, 0.5877, 0.5432], ["N", 0.5283, 0.2083, 0.7196], ["N", 0.2601, 0.2331, 0.9286], ["Si", 0.3927, 0.4226, 0.6704], ["O", 0.6384, 0.5633, 0.8361], ["N", 0.058, 0.2888, 0.5453], ["Si", 0.087, 0.538, 0.907], ["N", 0.0482, 0.3985, 0.9287], ["N", 0.8904, 0.0817, 0.8415], ["N", 0.9426, 0.6924, 0.6539], ["Si", 0.9708, 0.1373, 0.6302], ["N", 0.9541, 0.7271, 0.538], ["Si", 0.6925, 0.4382, 0.818], ["Si", 0.18, 0.5009, 0.7302], ["Si", 0.4002, 0.3379, 0.5205], ["N", 0.4628, 0.6071, 0.7485], ["N", 0.6312, 0.1534, 0.4722], ["N", 0.4023, 0.4252, 0.5638], ["Si", 0.892, 0.6256, 0.9229], ["Si", 0.5901, 0.917, 0.7905], ["N", 0.8445, 0.4608, 0.8084], ["Si", 0.6606, 0.8946, 0.5376], ["O", 0.9875, 0.6472, 0.7904], ["Si", 0.8889, 0.557, 0.6347], ["N", 0.8626, 0.2606, 0.9017], ["Si", 0.8604, 0.8009, 0.677], ["Si", 0.79, 0.0635, 0.5672], ["N", 0.3558, 0.8489, 0.9749], ["N", 0.6746, 0.1054, 0.885], ["N", 0.0649, 0.1502, 0.4844], ["Si", 0.5779, 0.3094, 0.6792], ["N", 0.4654, 0.3054, 0.6406], ["Si", 0.5883, 0.2195, 0.8633], ["N", 0.2355, 0.2506, 0.7517], ["Si", 0.5651, 0.1304, 0.5214], ["N", 0.1331, 0.0171, 0.7398], ["N", 0.9662, 0.8919, 0.7787], ["O", 0.343, 0.8253, 0.8845], ["N", 0.5281, 0.4455, 0.6942], ["O", 0.4859, 0.9775, 0.9197], ["O", 0.5322, 0.9859, 0.7498], ["Si", 0.8768, 0.8391, 0.5185], ["N", 0.6053, 0.6307, 0.4692], ["N", 0.3415, 0.6806, 0.58], ["N", 0.924, 0.942, 0.6861], ["O", 0.3658, 0.4789, 0.8142], ["Si", 0.6709, 0.7023, 0.8343], ["N", 0.71, 0.062, 0.7021], ["N", 0.8707, 0.3223, 0.4765], ["Si", 0.8257, 0.1251, 0.8897], ["N", 0.8524, 0.137, 0.5306], ["O", 0.3165, 0.0668, 0.6939], ["N", 0.9949, 0.5041, 0.5117], ["N", 0.4203, 0.4038, 0.4715], ["N", 0.7075, 0.9241, 0.9521], ["Si", 0.6579, 0.677, 0.5165], ["N", 0.8127, 0.5049, 0.9398], ["Si", 0.0242, 0.151, 0.8406], ["Si", 0.1804, 0.9772, 0.7892], ["O", 0.662, 0.3368, 0.8525], ["Si", 0.5574, 0.0627, 0.7071], ["Si", 0.2286, 0.1055, 0.9007], ["O", 0.1812, 0.4935, 0.5715], ["N", 0.3362, 0.8151, 0.7102], ["O", 0.512, 0.7798, 0.6273], ["N", 0.9745, 0.8945, 0.9751], ["Si", 0.7553, 0.0911, 0.7518], ["Si", 0.9618, 0.7528, 0.7581], ["Si", 0.4537, 0.7275, 0.7191], ["Si", 0.6927, 0.718, 0.7417], ["N", 0.0938, 0.164, 0.8872], ["N", 0.0811, 0.0683, 0.6113], ["N", 0.1552, 0.8478, 0.5657], ["Si", 0.9061, 0.5903, 0.8284], ["N", 0.9507, 0.5118, 0.5879], ["Si", 0.1812, 0.9889, 0.5886], ["O", 0.633, 0.7847, 0.874], ["Si", 0.4882, 0.7116, 0.5839], ["Si", 0.324, 0.0022, 0.5098], ["N", 0.9029, 0.0191, 0.9189], ["N", 0.6413, 0.0353, 0.5542], ["Si", 0.3606, 0.8267, 0.8333], ["N", 0.0317, 0.6434, 0.9466], ["Si", 0.407, 0.0722, 0.8218], ["O", 0.7197, 0.3025, 0.6774], ["Si", 0.7981, 0.0054, 0.6632], ["Si", 0.2452, 0.1206, 0.7341], ["Si", 0.0556, 0.4378, 0.5564], ["O", 0.8039, 0.9067, 0.5584], ["O", 0.874, 0.3366, 0.7378], ["N", 0.1839, 0.9967, 0.9373], ["N", 0.9568, 0.2255, 0.6696], ["Si", 0.9488, 0.227, 0.5105], ["O", 0.3105, 0.0551, 0.7813], ["O", 0.1104, 0.0412, 0.825], ["N", 0.5948, 0.3984, 0.7772], ["N", 0.5702, 0.7794, 0.5449], ["N", 0.082, 0.7682, 0.7226], ["O", 0.2245, 0.3302, 0.8353], ["O", 0.3386, 0.5143, 0.6367], ["O", 0.813, 0.7011, 0.8318], ["Si", 0.0798, 0.6839, 0.6756], ["N", 0.8119, 0.7515, 0.9274], ["O", 0.6929, 0.5759, 0.7414], ["O", 0.1773, 0.7135, 0.6407], ["N", 0.7414, 0.8663, 0.6507], ["O", 0.4042, 0.6984, 0.8208], ["N", 0.5981, 0.1272, 0.9782], ["O", 0.2931, 0.4334, 0.7078], ["Si", 0.8924, 0.369, 0.9336], ["Si", 0.8693, 0.9839, 0.804], ["Si", 0.5731, 0.0911, 0.926], ["N", 0.5065, 0.1841, 0.8161], ["Si", 0.3546, 0.9435, 0.6709], ["N", 0.5319, 0.7474, 0.9444], ["O", 0.7514, 0.5874, 0.6256], ["Si", 0.6816, 0.5196, 0.5871], ["N", 0.2401, 0.0725, 0.547], ["Si", 0.8543, 0.8946, 0.9425], ["Si", 0.3139, 0.5267, 0.5862], ["N", 0.4187, 0.3562, 0.9763], ["N", 0.9605, 0.578, 0.8774], ["O", 0.1544, 0.7041, 0.4897], ["N", 0.2868, 0.9161, 0.6235], ["N", 0.2097, 0.546, 0.8807], ["N", 0.0892, 0.4324, 0.7655], ["N", 0.4643, 0.0328, 0.4997], ["Si", 0.2199, 0.7659, 0.7476], ["Si", 0.8624, 0.3262, 0.6867], ["N", 0.8327, 0.752, 0.728], ["N", 0.9933, 0.902, 0.4953], ["O", 0.5551, 0.589, 0.5838], ["N", 0.7269, 0.9813, 0.789], ["N", 0.0483, 0.1686, 0.9687], ["Si", 0.4239, 0.8498, 0.9263], ["Si", 0.158, 0.3125, 0.7895], ["Si", 0.2895, 0.4448, 0.8571], ["Si", 0.991, 0.9809, 0.7324], ["Si", 0.9485, 0.3749, 0.7787], ["Si", 0.1069, 0.2614, 0.9289], ["N", 0.4991, 0.2432, 0.5452], ["O", 0.894, 0.457, 0.6698], ["O", 0.7078, 0.207, 0.7738], ["N", 0.7519, 0.5865, 0.5422], ["Si", 0.0321, 0.0262, 0.9481], ["N", 0.2777, 0.2657, 0.5019], ["Si", 0.2424, 0.7804, 0.6023], ["N", 0.6552, 0.3799, 0.5907], ["Si", 0.3908, 0.3041, 0.9249], ["Si", 0.6647, 0.7934, 0.9255], ["O", 0.3201, 0.0749, 0.8627]]}, "definitions": "The barrier for holes is the channel's valence edge less the insulator's, and that for electrons is the insulator's conduction edge less the channel's. By our own rule, the glass's valence edge passes over one filled level for every 20 anions, which in oxides usually puts it 0.2 to 0.7 eV under the highest, and with nitrogen can put it further. Its conduction edge passes over up to as many empty levels that are spread over fewer than ten atoms.", "notes_on_the_results": {"why_null": "Most of this design's stacks have no gap, so charge can cross their interfaces and pin the line-up. The mean barriers are left null, as are those of each stack with no gap."}, "run_times": ["r²SCAN and HSE06 on the channel's crystal in our DFT code (8 atoms): 44 s on 16 vCPUs (Intel Xeon).", "melt, quench and vibrations of the glass with PET-MAD, 6 runs (129 atoms): 2,822 to 3,154 s each on 4 vCPUs (AMD EPYC).", "r²SCAN relaxation of the glass in our DFT code, 5 runs (129 atoms): 83 to 142 s each on 16 vCPUs (AMD EPYC, Intel Xeon).", "levels of the glass in our DFT code, once with HSE06 and twice with dielectric-dependent PBE0, 5 runs (129 atoms): 141 to 441 s each on 16 vCPUs (AMD EPYC, Intel Xeon).", "r²SCAN relaxation of the glass in our DFT code, with no result: 363 s on 16 vCPUs (Intel Xeon).", "melt and quench of the insulator on the channel with PET-MAD, 10 runs (261 atoms): 1,323 to 1,493 s each on 16 vCPUs (AMD EPYC).", "r²SCAN relaxation of the stack in our DFT code, 10 runs (261 atoms): 230 to 842 s each on 16 vCPUs (AMD EPYC, Intel Xeon)."]}